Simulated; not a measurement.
{"formula": "V2Mo3Cr", "space_group": "Cmmm", "property": "plasma frequency and Fermi velocity", "method": {"name": "r²SCAN", "program": "The DFT code and BoltzTraP2 26.3.1", "known_error": "In our tests on 28 metals, its plasma frequencies missed the measured ones by 13% in the median and were mostly too high, most of all in the magnets Fe and FeSn, at 1.7 and 2.6 times the measured."}, "notes": ["BoltzTraP2 interpolated the bands from 10560 irreducible k-points. The sums over the Fermi surface are at 300 K, without spin–orbit coupling. The plasma frequency is Drude's, unscreened. All electrons are taken to have one mean free path λ, which isn't calculated. Correlations that make electrons heavier are left out.", "The remaining notes are on the crystal's structure and ground state.", "r²SCAN puts the magnetic metals Cr, Fe and Co too low in energy beside many of their compounds, so one that has been made can seem unstable, most of all where that element is among its competing phases."], "structure": {"cell": {"a": 4.299, "b": 12.893, "c": 6.082}, "sites": [["V", "2a", 0, 0, 0], ["V", "2d", 0, 0, 0.5], ["V", "4i", 0, 0.3329, 0], ["Mo", "4l", 0, 0.5, 0.2523], ["Mo", "8n", 0, 0.1678, 0.2533], ["Cr", "4j", 0, 0.3334, 0.5]], "relaxed_in": "r²SCAN", "starting_structure": "a calculated one from the Alexandria database"}, "values": {"plasma_frequency_eV": 6.87, "rms_fermi_velocity_1e5_m_per_s": 6.96, "resistivity_times_mean_free_path_1e-16_ohm_m2": 7.67, "lowest_plasma_frequency_eV": 6.67, "highest_plasma_frequency_eV": 7.18, "resistivity_times_mean_free_path_along_best_axis_1e-16_ohm_m2": 7.18, "resistivity_times_mean_free_path_along_worst_axis_1e-16_ohm_m2": 7.98}, "ground_state": {"method": "r²SCAN", "program": "dft", "energy_above_hull_meV_per_atom": 74, "magnetic_order": "none"}, "notes_on_the_results": {"notes": ["The plasma frequency is 7.18 eV along c, 6.76 along a and 6.67 along b, with a root mean square of 6.87. On their own k-mesh, these sums have 0.52 states per eV and atom at the Fermi level.", "The resistivity times λ is 7.18 × 10⁻¹⁶ Ω m² along c, 7.90 along a and 7.98 along b, with a harmonic mean of 7.67."]}, "run_times": {"this_property": ["r²SCAN single point with band energies, 24 runs (12 atoms, 270 k-points): from 8 s (bands at 88 k-points) to 53 s (bands at 925 k-points) on 16 vCPUs, summing to 9.7 min.", "BoltzTraP2, band interpolation and Boltzmann transport, 4 runs (12 atoms, 12 bands): from 8 s (88 irreducible k-points) to 21 s (1,368 irreducible k-points) on 4 vCPUs (Intel Xeon), summing to 53 s.", "BoltzTraP2, band interpolation and Boltzmann transport, 2 runs (12 atoms, 12 bands): 53 s (3,702 irreducible k-points) and 6.5 min (10,560 irreducible k-points) on 32 vCPUs (Intel Xeon).", "Together these used 6.6 vCPU-hours."]}}